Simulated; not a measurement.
{"formula": "NaSnBrF2", "space_group": "P2_1/m", "property": "effective masses", "method": {"name": "r²SCAN without spin–orbit coupling or phonons, as the bare bands' conductivity masses, averaged over each edge's carriers at 300 K", "program": "The DFT code and BoltzTraP2 26.3.1", "known_error": "In our tests against HSE06 with spin–orbit coupling, r²SCAN's mean masses were 8% off for the electrons of 12 semiconductors and 13% off for the holes of nine, which were mostly too light."}, "notes": ["A carrier's mass is the harmonic mean over directions.", "The distance to the next band is the least at one k-point, among the states within 0.1 eV of the edge.", "Spin–orbit coupling on its heavy atoms can change the masses markedly.", "Coordinates of k are in the reciprocal axes of the conventional cell.", "The remaining notes are on the crystal's structure and ground state.", "The gap of a halide in r²SCAN is typically 25 to 35% too narrow, by our tests."], "values": {"electron_mass_mₑ": 0.8, "electron_masses_by_direction_mₑ": {"along b": 0.51, "at 5° from [10−1]": 0.67, "at 6° from [101]": 3.2}, "electron_density_of_states_mass_mₑ": 1.7, "effective_density_of_conduction_states_at_300_K_per_cm3": 5.6e+19, "conduction_bottom_at": "near k = (0.48, 0.4, −0.49)", "distance_to_the_next_conduction_band_eV": 0.25, "hole_mass_mₑ": 1.5, "hole_masses_by_direction_mₑ": {"at 9° from [10−1]": 0.69, "along b": 2.4, "at 20° from [101]": 5.0}, "hole_density_of_states_mass_mₑ": 2.9, "effective_density_of_valence_states_at_300_K_per_cm3": 1.3e+20, "valence_top_at": "near k = (0.32, 0, 0.36)", "distance_to_the_next_valence_band_eV": 0.49}, "structure": {"cell": {"a": 6.611, "b": 4.003, "c": 7.992, "beta": 101.88}, "sites": [["Na", "2e", 0.171, 0.25, 0.4152], ["Sn", "2e", 0.2061, 0.25, 0.8886], ["Br", "2e", 0.5822, 0.25, 0.3166], ["F", "2e", 0.9767, 0.25, 0.1105], ["F", "2e", 0.9994, 0.25, 0.6531]], "relaxed_in": "r²SCAN", "starting_structure": "a calculated one from the Alexandria database"}, "ground_state": {"method": "r²SCAN", "program": "dft", "energy_above_hull_meV_per_atom": 11, "magnetic_order": "none"}, "run_times": {"this_property": ["r²SCAN single point with band energies, 2 runs (10 atoms, 48 k-points): 10 s (bands at 2 k-points) and 23 s (bands at 84 k-points) on 4 vCPUs (Intel Xeon).", "r²SCAN single point with band energies, 4 runs (10 atoms, 48 k-points): from 8 s (bands at 281 k-points) to 14 s (bands at 320 k-points) on 16 vCPUs (Intel Xeon), summing to 43 s.", "BoltzTraP2, band interpolation and Boltzmann transport (10 atoms, 4 bands, 577 irreducible k-points): 7 s on 4 vCPUs (AMD EPYC).", "Together these used 14 vCPU-minutes."]}}